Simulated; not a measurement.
{"formula": "BaMg3Sn2", "space_group": "C2/m", "property": "relaxed structure and formation energy", "method": {"name": "r²SCAN", "program": "dft", "known_error": "On alloys and other crystals with few anions or none in our tests, it missed measured formation enthalpies by 0.05 eV per atom and volumes by 1.5% on average. Its competing phases and elements may have used one too. Put on one zero, their energies agreed within 0.13 meV per atom in nine of ten, but about one magnetic run in fifty ended in another state."}, "notes": ["A learned potential took the relaxation's first steps, and DFT finished it. No distortion of lower symmetry was looked for, except any that an order of spins or orbitals brings, so the crystal may be unstable against one.", "The values with spin–orbit coupling rest on a further run, with no atom moved. All the others leave it out.", "The hull is built from a list of measured and predicted phases of these elements, in the same method. Most of those were relaxed by a learned potential and then loosely by DFT, which in a few left the potential's cell as it was.", "The states at the Fermi level are averaged over about 0.1 eV.", "A label such as Mg1 counts that element's sites, in the structure's order.", "The formation energy is relative to bcc Ba, hcp Mg and grey Sn.", "Our list of phases has no other structure of this formula, so none was compared.", "r²SCAN puts grey tin, the reference for Sn, about 0.1 eV per atom too far below white tin, the metal (against the real difference in Mehl et al., arXiv:2010.07168). So a metal's formation energy can be about 0.1 eV too high for each Sn atom, as our fit to measured intermetallics also finds, with a wide scatter. That changes its energy above the hull only where elemental Sn is a competing phase."], "structure": {"cell": {"a": 18.301, "b": 4.721, "c": 8.862, "beta": 115.18}, "sites": [["Ba", "4i", 0.1451, 0, 0.0613], ["Mg", "4i", 0.0449, 0, 0.382], ["Mg", "4i", 0.3179, 0, 0.5521], ["Mg", "4i", 0.4099, 0, 0.3398], ["Sn", "4i", 0.198, 0, 0.6875], ["Sn", "4i", 0.4846, 0, 0.8217]], "relaxed_in": "r²SCAN", "before_relaxation": {"source": "a calculated one from the Alexandria database", "space_group": "C2/m", "cell": {"a": 18.407, "b": 4.759, "c": 8.852, "beta": 115.36}, "sites": [["Ba", "4i", 0.1452, 0, 0.0616], ["Mg", "4i", 0.0451, 0, 0.3837], ["Mg", "4i", 0.3168, 0, 0.551], ["Mg", "4i", 0.4092, 0, 0.3382], ["Sn", "4i", 0.1983, 0, 0.6912], ["Sn", "4i", 0.4841, 0, 0.8216]]}}, "values": {"formation_energy_eV_per_atom": -0.468, "energy_above_hull_meV_per_atom": 16, "cohesive_energy_eV_per_atom": 2.75, "band_gap_eV": 0.0, "states_at_fermi_level_per_eV_per_atom": 0.24, "unenhanced_sommerfeld_coefficient_mJ_per_K2_per_mol_of_atoms": 0.56, "density_g_per_cm3": 4.29, "volume_Å3_per_atom": 28.87, "magnetic_order": "none", "formation_energy_with_spin_orbit_eV_per_atom": -0.47, "band_gap_with_spin_orbit_eV": 0.0, "states_at_fermi_level_with_spin_orbit_per_eV_per_atom": 0.24, "dimensions_of_bonding": 3, "is_polar": false, "nearest_neighbours_Å": {"Mg–Sn": 2.85, "Ba–Sn": 3.65}, "neighbours": {"Ba": "7 Sn at 3.65 to 3.83 Å and 6 Mg at 3.97 to 4.02 Å", "Mg1": "3 Sn (2 at 2.88 and 1 at 2.95 Å), 7 Mg at 3.16 to 3.32 Å and 2 Ba at 3.98 and 3.99 Å", "Mg2": "4 Sn (1 at 2.91, 1 at 2.97 and 2 at 3.10 Å), 5 Mg (1 at 3.01, 2 at 3.26 and 2 at 3.31 Å) and 2 Ba at 3.97 Å", "Mg3": "3 Sn (1 at 2.85 and 2 at 3.02 Å), 6 Mg at 3.01 to 3.32 Å and 2 Ba at 4.02 Å [1 more Sn at 3.89 Å]", "Sn1": "6 Mg at 2.91 to 3.10 Å and 3 Ba (2 at 3.65 and 1 at 3.83 Å)", "Sn2": "4 Mg (1 at 2.85, 2 at 2.88 and 1 at 2.97 Å), 1 Sn at 2.96 Å and 4 Ba (2 at 3.66 and 2 at 3.79 Å)"}, "lowest_mixture_of_other_formulas": [{"formula": "Ba2Mg12Sn7", "space_group": "P-3", "share_of_atoms": 0.7, "formation_energy_eV_per_atom": -0.392, "structure_is_from": "Alexandria"}, {"formula": "BaMgSn", "space_group": "P4/nmm", "share_of_atoms": 0.3, "formation_energy_eV_per_atom": -0.699}], "energy_above_that_mixture_meV_per_atom": 16}, "notes_on_the_results": {"notes": ["The relaxed crystal is itself among the listed phases, one from Alexandria.", "No moments survive from a start with parallel spins.", "It has no gap, as the valence and conduction bands overlap, by at least 0.38 eV.", "With spin–orbit coupling it has no gap, as the valence and conduction bands overlap by at least 0.38 eV. Without it there is none, as they overlap by at least 0.38 eV. The two overlaps come from different k-points, so a change in them needn't all be the coupling's."]}, "run_times": {"relaxation_and_ground_state": ["The learned potential PET-MAD, first guess at the structure, which DFT may not use (12 atoms): 19 s on 4 vCPUs (AMD EPYC).", "r²SCAN single point, 2 runs (12 atoms): 19 s (108 k-points, light settings) and 36 s (36 k-points, spin-polarised) on 4 vCPUs (AMD EPYC).", "r²SCAN single point, 2 runs (12 atoms): 15 s (108 k-points, spin-polarised, light settings) and 16 s (288 k-points) on 16 vCPUs (AMD EPYC).", "r²SCAN relaxation (12 atoms, 135 k-points, 5 steps): 17 s on 16 vCPUs (AMD EPYC).", "r²SCAN single point with band energies, 3 runs (12 atoms, 135 k-points): from 13 s (bands at 68 k-points) to 18 s (bands at 204 k-points) on 16 vCPUs (AMD EPYC), summing to 44 s.", "r²SCAN single point with density of states (12 atoms, 72 k-points, 576-point k-mesh for the density of states): 21 s on 16 vCPUs (AMD EPYC).", "r²SCAN+SOC single point with density of states (12 atoms, 72 k-points, 576-point k-mesh for the density of states): 52 s on 16 vCPUs (AMD EPYC).", "r²SCAN+SOC single point with band energies (12 atoms, 72 k-points, bands at 14 k-points): 20 s on 16 vCPUs (AMD EPYC).", "Together these used 54 vCPU-minutes."]}}